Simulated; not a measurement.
{"formula": "Tl3Ac2PuS6", "space_group": "C2/m", "property": "effective masses", "method": {"name": "r²SCAN+rVV10 without spin–orbit coupling or phonons, as the bare bands' conductivity masses, averaged over each edge's carriers at 300 K", "program": "The DFT code and BoltzTraP2 26.3.1"}, "notes": ["A carrier's mass is the harmonic mean over directions.", "The distance to the next band is the least at one k-point, among the states within 0.1 eV of the edge.", "The masses are averaged over magnetic domains.", "The moments are held in their order, which a real crystal may have lost at 300 K. Another order, even of nearly the same energy, can halve or double a heavy mass.", "Values are capped at 50 mₑ. A heavier mass is only rough, and the interpolation's noise can make it far too light.", "In reality an actinide's 5f bands are much changed by spin–orbit coupling and by correlation, which are left out, so the figures for any edge that is made of them are only a rough guide.", "The remaining notes are on the crystal's structure and ground state.", "A partly filled 5f shell has several states in r²SCAN, and a calculation can end in one that is up to 0.1 eV per atom above the lowest, with another gap and another ranking of the magnetic orders.", "r²SCAN puts the filled 5f levels of plutonium too high and the empty ones too low, so the real gap may be much wider than r²SCAN's.", "With spin–orbit coupling a gap in r²SCAN+rVV10 is usually too narrow, so it needn't be nearer the real one than the gap without.", "r²SCAN+rVV10 can choose the wrong magnetic order, or give one to a crystal that really has none."], "caution": "Some of these results are doubtful; see the notes after them.", "structure": {"cell": {"a": 7.486, "b": 12.911, "c": 7.736, "beta": 108.7}, "sites": [["Tl", "2a", 0, 0, 0], ["Tl", "4g", 0, 0.3335, 0], ["Ac", "4h", 0, 0.1666, 0.5], ["Pu", "2d", 0, 0.5, 0.5], ["S", "4i", 0.2536, 0, 0.7139], ["S", "8j", 0.2282, 0.3416, 0.7087]], "relaxed_in": "r²SCAN+rVV10", "starting_structure": "a calculated one from the Alexandria database"}, "values": {"electron_mass_mₑ": "over 50", "electron_masses_by_direction_mₑ": {"along b": 46, "at 3° from a": "over 50", "at 3° from the normal to the ab plane": "over 50"}, "electron_density_of_states_mass_mₑ": 13, "effective_density_of_conduction_states_at_300_K_per_cm3": 1.2e+21, "distance_to_the_next_conduction_band_of_its_spin_eV": 0.06, "hole_mass_mₑ": "over 50", "hole_masses_by_direction_mₑ": {"along c": "over 50", "along b": "over 50", "normal to the bc plane": "over 50"}, "hole_density_of_states_mass_mₑ": 19, "effective_density_of_valence_states_at_300_K_per_cm3": 2.1e+21, "distance_to_the_next_valence_band_of_its_spin_eV": 0.14}, "ground_state": {"method": "r²SCAN+rVV10", "program": "dft", "energy_above_hull_meV_per_atom": 38, "magnetic_order": "antiferromagnetic", "kind_of_order_is_decided_in_this_method": false}, "notes_on_the_results": {"notes": ["Electrons: 45.8 mₑ along b, 71 at 3° from a and 100 at 3° from the normal to the ab plane, with a harmonic mean of 66. Their density-of-states mass, with all bands and valleys, is 12.9 mₑ. At the edge's own wavevector, the next band of its spin lies 0.15 eV higher. Among the states within 0.1 eV of the edge, that vertical distance falls to about 0.06 eV.", "Holes: 130 mₑ along c, 560 along b and 940 normal to the bc plane, with a harmonic mean of 280. Their density-of-states mass, with all bands and valleys, is 18.8 mₑ. At the edge's own wavevector, the next band of its spin lies 0.15 eV lower. Among the states within 0.1 eV of the edge, that vertical distance falls to about 0.14 eV.", "The gap of these bands, 0.98 eV, is well under HSE06's, 2.97, so their edges may be other states than the real ones, or have other shapes.", "The magnetic cell is twice as large as the crystal's primitive cell. That folds the bands, so the next band can be the same one, brought from another wavevector.", "The remaining notes are on the crystal's structure and ground state.", "The ground state's moments on plutonium are the spins alone, without the orbital moments that spin–orbit coupling brings. The real moments on plutonium, and their order, may be quite different, or they may vanish.", "The magnetic order is undecided, since the lowest states are too close to rank with confidence.", "The ground state's band edges weren't searched for again with spin–orbit coupling, so its gap with that may be too wide."], "on_the_method": {"known_error": "We have no test on magnets or on bands as narrow as its electrons' and holes', whose masses depend strongly on the functional, and whose real carriers often hop as small polarons."}}, "run_times": {"this_property": ["r²SCAN+rVV10 single point with band energies, 4 runs (24 atoms, 96 k-points, spin-polarised): from 3.9 min to 5.7 min (both of those: bands at 320 k-points) on 16 vCPUs, summing to 19 min.", "BoltzTraP2, band interpolation and Boltzmann transport (24 atoms, 10 bands, 46 irreducible k-points): 3 s on 4 vCPUs (Intel Xeon).", "Together these used 5.2 vCPU-hours."]}}